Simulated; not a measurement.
{"material": "amorphous Zn₅₉In₃₃Ga₈ oxide", "family": "amorphous oxide semiconductors", "design": {"base": "Zn", "second": "Ga", "second_percent": 8, "third": "In", "third_percent": 33, "fourth": null, "fourth_percent": 0}, "nominal_atomic_percent": {"Ga": 3.63, "In": 14.97, "O": 54.65, "Zn": 26.76}, "method": "The learned potential PET-MAD-S 1.6 cooled 6 melts of about 99 atoms (starting temperature 2400 to 2900 K) at 53 to 190 K/ps, with its pressure corrected to DFT's, to 45% of their starting temperature, and then to 300 K in a few ps. r²SCAN+rVV10 then relaxed each glass's atoms and volume at 0 K. Springs kept the hot anions from pairing. So fast a quench leaves more disorder than a real glass has, and the composition may really crystallise or unmix. VASP then calculated the cells in r²SCAN+rVV10 at one k-point, without spin. A cell counts as relaxed if no force is over 0.15 eV/Å. A learned potential proposes how the ions follow a strain or a field, and directions in which it slides are pinned. That can leave one cell's modulus a fifth too high. The moduli are Voigt's averages, an upper bound. Neighbours are counted within 1.32 times the cation's usual distance to its three nearest anions, and their means are over the cations. The mean bond length averages each kind of bond's median. The formation energy is from the elements' crystals and molecules, whose runs had their own cutoff and k-meshes, with no correction. The electrons' responses are plain r²SCAN's. ε∞ is from our DFT code, by perturbation theory on a 3×3×3 mesh, with the cells as VASP had relaxed them. The ions' part of κ is VASP's, with Born charges from a finite field at one k-point. The spectrum is VASP's, of independent electrons on a 3×3×3 mesh, with the empty bands raised by HSE06's shift. Tauc's line is fitted where α is 30,000 to 200,000 per cm, and no gap is given where it ends well below the cells' lowest transitions. The index is at 633 nm, from our DFT code's ε∞, with that spectrum's dispersion.", "check_against_measurements": {"summary": "Against measurements on dense films and bulk glasses of oxides and oxynitrides, this method's mean error, and its root-mean-square error in a change, were: density 1% low and 5% (45 cases); Young's modulus 18% low and 21% (29 cases); index 1% high and 3% (34 cases); dielectric constant κ 3% low and 37% (76 cases); Tauc gap 13% low and 23% (31 cases, and 1 with no value). Over amorphous materials of all sorts, they were 1% high and 2% for 50 bond lengths, and 1% high and 13% for 53 coordination numbers. No formation energy or thermal conductivity was compared. Those cases had ε∞ from VASP's finite field at one k-point, so the index and κ with our DFT code's ε∞ haven't been compared with measurements.", "properties": {"density": {"bar": "met", "least_change_taken_as_resolved": "12%"}, "Young's modulus": {"bar": "missed, with an error in a change of 21% (23% among films), against a bar of 11% and 64% for predicting no change", "least_change_taken_as_resolved": "26%"}, "refractive index": {"bar": "missed, with an error in a change of 4.1% among films, against a bar of 3.5% and 19% for predicting no change", "least_change_taken_as_resolved": "7%"}, "dielectric constant κ": {"bar": "missed, with an error in a change of 37% (45% among films), against a bar of 15% and 90% for predicting no change", "least_change_taken_as_resolved": "57%"}, "mean bond length": {"bar": "missed, with an error in a change of 2.7% among films, against a bar of 2% and 22% for predicting no change", "least_change_taken_as_resolved": "4%"}, "mean coordination number": {"bar": "missed, with an error in a change of 13% (15% among films), against a bar of 10% and 69% for predicting no change", "least_change_taken_as_resolved": "17%"}}}, "density_g_per_cm3": {"mean": 6.085, "standard_error": 0.063, "cells": 6}, "youngs_modulus_gpa": {"mean": 97.997, "standard_error": 4.763, "cells": 6}, "refractive_index": {"mean": 2.175, "standard_error": 0.007, "cells": 4}, "static_dielectric_constant": {"mean": 14.551, "standard_error": 1.026, "cells": 4}, "mean_coordination": {"mean": 4.587, "standard_error": 0.032, "cells": 6}, "mean_bond_length_angstrom": {"mean": 2.041, "standard_error": 0.004, "cells": 6}, "formation_energy_ev_per_atom": {"mean": -1.663, "standard_error": 0.009, "cells": 6}, "reuss_lower_bound_on_youngs_modulus_gpa": 93.629, "neighbours": {"Ga": {"O": {"number": 4.381, "median_distance_angstrom": 1.884}}, "In": {"O": {"number": 5.438, "median_distance_angstrom": 2.152}}, "O": {"Ga": {"number": 0.284, "median_distance_angstrom": 1.884}, "In": {"number": 1.494, "median_distance_angstrom": 2.152}, "Zn": {"number": 2.031, "median_distance_angstrom": 1.981}}, "Zn": {"O": {"number": 4.138, "median_distance_angstrom": 1.981}}}, "notes_on_the_results": {"remarks": ["2 of the 6 melts showed Bragg peaks at first, and ended amorphous only when cooled again, faster.", "HSE06's highest filled and lowest empty levels at Γ, which may be a defect's, lie 2.23, 2.19, 2.36, 2.19 eV apart in the cells. It puts the six levels on each side of the gap 1.20 eV further apart, on average, than r²SCAN does.", "No Tauc gap is given, since the fitted line ends below the cells' lowest transitions.", "The cells' own indices are 2.165, 2.187, 2.188, 2.160, and those cells' mean density is 6.078 g/cm³."]}, "run_times": ["r²SCAN response to a field in our DFT code, 4 runs (97 to 104 atoms): 27 to 40 s each on one H100."]}